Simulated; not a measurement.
{"formula": "V2O5", "space_group": "P2_1/m", "property": "Seebeck coefficient against doping and temperature", "of": {"carriers": "holes"}, "method": {"name": "Boltzmann equation at a constant relaxation time, on r²SCAN's bands with spin–orbit coupling and without rVV10", "program": "The DFT code and BoltzTraP2 26.3.1"}, "notes": ["BoltzTraP2 interpolated the bands from 387 k-points that symmetry leaves distinct, and misses further points near the edges by about 1 meV.", "Each mass is that of one parabolic band with as many holes and the same conductivity or Seebeck coefficient.", "While one sign of carrier conducts, the coefficient depends on how the relaxation time changes with energy, and not on its length. The second set of values has scattering in proportion to the density of states, which in doped crystals missed measurements by more, nearly always falling short, and sometimes had the wrong sign.", "Doping only moves the Fermi level in the static crystal's bands, which is crude at 10²¹ per cm³. Phonon drag and polarons are left out, and whether the crystal can be so doped or so heated isn't calculated.", "The remaining notes are on the crystal's structure and ground state.", "The measured crystal that matches it was made under high pressure, and may be only metastable at normal pressure.", "A real form can lie above another if it is made at high pressure or temperature. DFT can also misrank two forms, as r²SCAN puts rutile above anatase, and hcp Co above bcc.", "The gap in r²SCAN+rVV10 is typically 20 to 30% too narrow, by our tests."], "caution": "Some of these results are doubtful; see the notes after them.", "values": {"net_doping_per_cm3": [1e+18, 1e+19, 1e+20, 1e+21], "seebeck_coefficient_microvolt_per_K": {"300 K": [710, 512, 318, 150], "600 K": [812, 614, 416, 225], "900 K": [858, 660, 462, 267]}, "seebeck_coefficient_with_scattering_by_density_of_states_microvolt_per_K": {"300 K": [622, 424, 230, 67], "600 K": [743, 545, 349, 167], "900 K": [805, 612, 414, 224]}, "seebeck_coefficient_by_axis_microvolt_per_K": {"best conducting": {"300 K": [745, 548, 353, 183], "600 K": [836, 638, 440, 245], "900 K": [866, 668, 470, 271]}, "second": {"300 K": [675, 477, 282, 104], "600 K": [771, 573, 376, 191], "900 K": [862, 665, 468, 281]}, "third": {"300 K": [681, 483, 288, 114], "600 K": [778, 579, 381, 186], "900 K": [817, 619, 421, 224]}}, "conductivity_over_relaxation_time_1e18_per_ohm_m_s": {"300 K": [0.0077, 0.076, 0.74, 6.1], "600 K": [0.0049, 0.049, 0.49, 4.5], "900 K": [0.0039, 0.039, 0.39, 3.7]}, "conductivity_over_relaxation_time_by_axis_1e18_per_ohm_m_s": {"best conducting": {"300 K": [0.011, 0.11, 1.1, 10], "600 K": [0.0091, 0.091, 0.9, 8.8], "900 K": [0.0077, 0.077, 0.77, 7.5]}, "second": {"300 K": [0.0068, 0.068, 0.65, 4.5], "600 K": [0.0031, 0.031, 0.31, 2.6], "900 K": [0.0022, 0.022, 0.22, 2.1]}, "third": {"300 K": [0.0053, 0.053, 0.51, 3.6], "600 K": [0.0026, 0.026, 0.26, 2.2], "900 K": [0.0017, 0.017, 0.17, 1.5]}}, "undoped_seebeck_coefficient_microvolt_per_K": {"900 K": -708}, "undoped_seebeck_coefficient_with_scattering_by_density_of_states_microvolt_per_K": {"900 K": -972}, "undoped_seebeck_coefficient_by_axis_microvolt_per_K": {"best conducting": {"900 K": -735}, "second": {"900 K": -823}, "third": {"900 K": 1000}}, "undoped_conductivity_over_relaxation_time_1e18_per_ohm_m_s": {"900 K": 0.00023}, "undoped_conductivity_over_relaxation_time_by_axis_1e18_per_ohm_m_s": {"best conducting": {"900 K": 0.0005}, "second": {"900 K": 0.00018}, "third": {"900 K": 2e-05}}, "undoped_carriers_of_each_sign_per_cm3": {"900 K": 1e+16}, "fermi_level_below_the_valence_band_top_eV": {"300 K": [-0.15, -0.09, -0.03, 0.05], "600 K": [-0.37, -0.25, -0.13, 0.0], "900 K": [-0.61, -0.43, -0.25, -0.07]}, "conductivity_mass_in_electron_masses": {"300 K": [3.7, 3.7, 3.8, 4.6], "600 K": [5.7, 5.7, 5.8, 6.3], "900 K": [7.2, 7.2, 7.3, 7.6]}, "seebeck_mass_in_electron_masses": {"300 K": [5.3, 5.3, 5.4, 6.1], "600 K": [5.9, 5.9, 5.9, 5.9], "900 K": [5.6, 5.6, 5.6, 5.6]}, "highest_power_factor_over_relaxation_time_1e10_W_per_m_K2_s": {"300 K": 14, "600 K": 23, "900 K": 26}, "doping_at_that_power_factor_per_cm3": {"300 K": 1e+21, "600 K": 1e+21, "900 K": 1e+21}, "seebeck_coefficient_at_that_power_factor_microvolt_per_K": {"300 K": 150, "600 K": 225, "900 K": 267}, "gap_of_these_bands_eV": 1.8}, "structure": {"cell": {"a": 6.261, "b": 3.537, "c": 7.043, "beta": 90.46}, "sites": [["V", "2e", 0.1953, 0.25, 0.4002], ["V", "2e", 0.742, 0.25, 0.2181], ["O", "2e", 0.0369, 0.25, 0.1983], ["O", "2e", 0.261, 0.25, 0.6958], ["O", "2e", 0.4397, 0.25, 0.3242], ["O", "2e", 0.6765, 0.25, 0.0038], ["O", "2e", 0.8542, 0.25, 0.5325]], "relaxed_in": "r²SCAN+rVV10", "starting_structure": "a measured one from the Crystallography Open Database"}, "ground_state": {"method": "r²SCAN+rVV10", "program": "dft", "energy_above_hull_meV_per_atom": 16, "magnetic_order": "none"}, "notes_on_the_results": {"notes": ["The bands have a gap of 1.80 eV, against a gap of 1.80 eV without spin–orbit coupling.", "Within 0.3 eV of their top, the valence bands have maxima at the zone-boundary point k = (0.5, 0.5, −0.5) (one valley, shared by 2 bands), at a point near k = (0.18, 0, 0.1) (2 valleys, 0.23 eV lower) and at a point near k = (0, 0.39, 0.5) (2 valleys, 0.25 eV lower). Here k is in the reciprocal axes of the conventional cell. Valleys with a barrier of under 15 meV between them count as one.", "The undoped values hang on the gap, and the coefficient above all on the assumption that electrons and holes have the same relaxation time. At 900 K they hold only for a perfect crystal, since a real one's defects can outnumber so few carriers. At 900 K the coefficient can be tens of μV/K off, since the sums count no state over 18 kT from the Fermi level. At 300 and 600 K the gap is too wide for the sums to give them.", "The values without an axis are for grains of all orientations side by side. In so low a symmetry the axes are the conductivity's principal ones, which are found anew at each doping and temperature. It can conduct under 5% as well along the third as it does at best, so the coefficient there is of little use.", "The highest power factor is sought among the dopings of 10¹⁷ to 10²¹ per cm³ that give the coefficient the carriers' own sign, and leave the Fermi level within 0.5 eV of the gap. At 300, 600 and 900 K it is still rising at one of those limits.", "The remaining notes are on the crystal's structure and ground state.", "The crystal lies 16 meV per atom above another structure of this formula, one from our own calculations in space group P4/n."], "on_the_method": {"known_error": "In our only tests with gaps over 1 eV in r²SCAN, on three oxides and TiCoSb, whose gaps reach 2.2 eV, it fell short of all 14 measured coefficients, typically by a third."}}, "run_times": {"this_property": ["r²SCAN single point, 2 runs (14 atoms): 8 s (60 k-points) and 17 s (252 k-points) on 4 vCPUs.", "r²SCAN single point with band energies (14 atoms, 60 k-points, bands at 137 k-points): 7 s on 16 vCPUs (AMD EPYC).", "r²SCAN single point with band energies, 3 runs (14 atoms, 60 k-points): from 6 s (bands at 10 k-points) to 11 s (bands at 65 k-points) on 4 vCPUs (AMD EPYC), summing to 26 s.", "r²SCAN+SOC single point with band energies, 3 runs (14 atoms, 60 k-points): from 15 s (bands at 80 k-points) to 22 s (bands at 211 k-points) on 16 vCPUs (AMD EPYC), summing to 56 s.", "BoltzTraP2, band interpolation and Boltzmann transport (14 atoms, 11 bands, 387 irreducible k-points): 7 s on 4 vCPUs (AMD EPYC).", "BoltzTraP2, band interpolation and search for valleys (14 atoms, 11 bands, 387 irreducible k-points): 4 s on 4 vCPUs (AMD EPYC).", "Together these used 21 vCPU-minutes."]}}